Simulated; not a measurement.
{"formula": "C14H18Cl2N2S2", "space_group": "P2_1/c", "property": "refractive index and optical absorption", "method": {"name": "r²SCAN+rVV10 by independent particles, moved to HSE06's gap, without excitons, local fields, phonons or spin–orbit coupling", "program": "dft", "known_error": "In our tests on three crystals of molecules or rare-gas atoms the refractive index was 6 to 9% too high, partly because their relaxed cells are denser than the measured ones."}, "notes": ["Local fields, which are strong in a molecule or a molecular ion, would lower the index most along its bonds, and can halve the birefringence.", "The onsets rest on HSE06's gap, which is too narrow in such crystals, and leave out excitons, which lower a real edge and so take back much of that error, or reverse it. In our two tests, that gap lay 0.3 and 0.4 eV above the measured edge of absorption.", "Coordinates of k are in the reciprocal axes of the conventional cell.", "The remaining notes are on the crystal's structure and ground state.", "In a crystal of molecules, the gap in r²SCAN+rVV10 was typically 35 to 45% narrower than by G₀W₀ in our tests."], "structure": {"cell": {"a": 7.814, "b": 7.653, "c": 14.711, "beta": 109.57}, "sites": [["C", "4e", 0.0563, 0.054, 0.0428], ["C", "4e", 0.1305, 0.7171, 0.6781], ["C", "4e", 0.2962, 0.1481, 0.7144], ["C", "4e", 0.3311, 0.6961, 0.7113], ["C", "4e", 0.3784, 0.1936, 0.811], ["C", "4e", 0.4039, 0.1289, 0.6575], ["C", "4e", 0.4347, 0.7168, 0.6516], ["H", "4e", 0.0191, 0.1921, 0.0336], ["H", "4e", 0.0837, 0.6992, 0.1145], ["H", "4e", 0.0865, 0.7247, 0.2343], ["H", "4e", 0.1507, 0.1278, 0.6829], ["H", "4e", 0.2011, 0.0428, 0.053], ["H", "4e", 0.2963, 0.2131, 0.8567], ["H", "4e", 0.336, 0.6301, 0.8489], ["H", "4e", 0.3517, 0.0924, 0.5817], ["H", "4e", 0.3677, 0.7564, 0.5772], ["N", "4e", 0.416, 0.6532, 0.8044], ["S", "4e", 0.0164, 0.5057, 0.6529], ["Cl", "4e", 0.1888, 0.5642, 0.9276]], "relaxed_in": "r²SCAN+rVV10", "starting_structure": "a measured one from the Crystallography Open Database"}, "values": {"refractive_index_at_long_wavelengths": 1.76, "electronic_permittivity": 3.09, "refractive_index_at_589_nm": 1.8, "refractive_index_at_589_nm_by_polarisation": {"along b": 1.66, "at 8° from c": 1.84, "nearly perpendicular to the bc plane": 1.9}, "birefringence_at_long_wavelengths": 0.213, "birefringence_at_589_nm": 0.246, "abbe_number": 22, "onset_of_direct_absorption_at_1_per_μm_eV": 3.5, "onset_above_band_gap_eV": 0.3, "onset_of_direct_absorption_at_10_per_μm_eV": 4.06, "direct_absorption_at_589_nm_per_μm": 0, "efficiency_of_an_ideal_solar_cell_0.5_μm_thick_by_direct_absorption_percent": 1.6}, "ground_state": {"method": "r²SCAN+rVV10", "program": "dft", "energy_above_hull_meV_per_atom": 168, "magnetic_order": "none"}, "notes_on_the_results": {"notes": ["Every transition is moved up by 0.89 eV, which makes the least direct gap 3.25 eV, as in HSE06. The band gap in HSE06 is 3.19 eV, and without phonons nothing is absorbed between the two.", "The transition across r²SCAN+rVV10's least direct gap, at the zone-boundary point k = (0.5, 0, 0), is weak: its Kane energy 2|p|²/m is 0.01 eV, as a mean over polarisations. That is summed over the 2 transitions within about 0.03 eV of the lowest. The first transition at that point whose mean Kane energy is 1 eV or more lies 1.97 eV higher.", "Some polarisation reaches 1 per μm at 3.27 eV, and at 3.58 eV all of them do, a spread of 0.32 eV. The first polarisation lies nearly perpendicular to the bc plane and the last along b, 90° apart. In between, the strongest absorption falls back to 1.0 per μm, at 3.46 eV.", "Up to 10 eV, the mean ε₂, smoothed by 0.1 eV, has 5 peaks, of which the lowest in energy and the most prominent are 0.97 at 4.2 eV, 4.2 at 5.4 eV, 4.5 at 6.4 eV and 2.5 at 7.2 eV.", "Sunlight (AM1.5G) offers 1.1 mA/cm² above the band gap of 3.19 eV, of which a film 500 nm thick on a mirror, with no reflection at its front, absorbs 0.6 by direct transitions. With only the radiative loss of a perfect absorber with that gap, a film's efficiency would be 1.6%."]}, "run_times": {"this_property": ["HSE06 single point with band energies (76 atoms, 12 k-points, bands at 6 k-points): 31 s on 32 vCPUs (Intel Xeon).", "r²SCAN+rVV10 single point with independent-particle optics (76 atoms, 24 k-points, 12-point k-mesh for the optics, 303 bands, k·p interpolation between the k-points): 93 s on 16 vCPUs (Intel Xeon).", "r²SCAN+rVV10 single point with independent-particle optics (76 atoms, 24 k-points, 1 k-point for the optics, 100 empty bands): 32 s on 16 vCPUs (AMD EPYC).", "Together these used 50 vCPU-minutes."]}}